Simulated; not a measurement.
{"material": "amorphous GaYO₃ on SiGe", "family": "amorphous insulators on silicon, germanium and other cubic channels", "design": {"channel": "SiGe", "host": "Ga", "guest": "Y", "share": 0.5, "nitrogen": 0}, "what": "band alignment of amorphous GaYO₃ and SiGe(001), as the mean of 10 stacks", "method": "A stack is periodic, with two abrupt interfaces on SiGe(001), and has no native oxide, interlayer, hydrogen or fixed charge. The insulator has just enough extra anions to take the electrons of the faces' cut bonds. The channel is an unstrained, ordered cell of eight atoms, and not a random alloy. The insulator was melted and quenched between the faces by the learned potential PET-MAD, with every mass set to 25 u, under restraints that keep the channel whole, its back bonds free of anions, the anions apart and the film unpolarised. Then r²SCAN relaxed it for up to about eight steps at one k-point, with the channel's inner planes held, and lined up the two sides by the potentials at their atoms. The insulator's edges are medians over 6 cells of the glass alone, which PET-MAD quenched and r²SCAN relaxed. They are from PBE0 with 1/ε∞ of exact exchange, in one snapshot of PET-MAD's zero-point and 300 K vibrations. The channel's edges are HSE06's at r²SCAN's lattice, with the valence edge raised as spin–orbit coupling raises r²SCAN's. The code is our DFT code, but for the channel's lattice and spin–orbit shift and the glass's ε∞, which are VASP's. The optical permittivity is from r²SCAN in VASP.", "check_against_measurements": {"summary": "This method failed its check, against internal photoemission from one group on 12 channels and photoemission from seven groups on silicon. Between channels, a change in the insulator's conduction edge over the channel's valence edge was 0.68 eV off (root mean square), where 0.5 was allowed and predicting no change gives 0.70. A change of insulator was 0.69 eV off for electrons, against 0.64, and 0.87 for holes, against 0.92. Without silica, both were about twice as far off as predicting no change. Against internal photoemission, the conduction edges of insulators other than silica lay 0.5 eV too low on silicon, on average, and 0.5 eV too high on germanium. Barriers for holes were 0.7 eV too high on average, and Al₂O₃'s and HfO₂'s on silicon 0.9 to 2.3 eV too high. Nine of the alloy channels weren't compared, SiGe among them. The channel's gap, which the barrier for electrons subtracts, is unchecked, as are the density, the permittivity and the bonds.", "properties": {}}, "caveats": ["The potential feels no long-range field, and it sets where the ions near the interface end up, and so the interface's dipole. Melting eight pairs again in r²SCAN moved their mean barriers by up to 0.7 eV, and the standard errors leave that out.", "A stack has a gap if r²SCAN gives it over 0.3 eV at its one k-point. The others are averaged in, and the mean is unsound if they are the majority.", "By our own rule, a cell is partly crystallised if its cations' strongest Bragg peak is over half a perfect crystal's. Glassy ones have 0.15 to 0.4 of it, and some lie between.", "The hybrid's gaps of these glasses can miss those of real films by about 2 eV either way. Silica's is 9.9 eV against a measured 8.9 (Afanas'ev and Stesmans, 2000)."], "percent_of_stacks_with_a_gap": 90.0, "channel_gap_ev": 0.881, "values": {"electron_barrier_ev": 0.997, "hole_barrier_ev": 3.546, "insulator_gap_ev": 5.423, "density_g_cm3": 4.961, "optical_permittivity": 3.523}, "standard_errors_of_sampling": {"electron_barrier_ev": 0.116, "hole_barrier_ev": 0.128, "insulator_gap_ev": 0.091, "density_g_cm3": 0.055, "optical_permittivity": 0.032}, "standard_deviation_between_stacks_ev": 0.348, "with_the_glass_edges_from": {"r2scan": {"electron_barrier_ev": 0.381, "hole_barrier_ev": 2.34}, "hse06": {"electron_barrier_ev": 0.692, "hole_barrier_ev": 3.088}, "dielectric_dependent_pbe0_at_rest": {"electron_barrier_ev": 1.13, "hole_barrier_ev": 3.678}}, "partly_crystallised_but_counted_with_the_rest": {"stacks": "0 of 10", "cells_of_the_glass": "0 of 6"}, "definitions": "The barrier for holes is the channel's valence edge less the insulator's, and that for electrons is the insulator's conduction edge less the channel's. By our own rule, the glass's valence edge passes over one filled level for every 20 anions, which in oxides usually puts it 0.2 to 0.7 eV under the highest, and with nitrogen can put it further. Its conduction edge passes over up to as many empty levels that are spread over fewer than ten atoms.", "run_times": ["r²SCAN and HSE06 on the channel's crystal in our DFT code (8 atoms): 40 s on 16 vCPUs (AMD EPYC).", "melt, quench and vibrations of the glass with PET-MAD, 6 runs (110 atoms): 2,255 to 2,352 s each on 4 vCPUs (AMD EPYC).", "r²SCAN relaxation of the glass in our DFT code, 6 runs (110 atoms): 158 to 882 s each on 16 vCPUs (AMD EPYC, Intel Xeon).", "levels of the glass in our DFT code, once with HSE06 and twice with dielectric-dependent PBE0, 6 runs (110 atoms): 280 to 1,529 s each on 16 vCPUs (AMD EPYC, Intel Xeon).", "melt and quench of the insulator on the channel with PET-MAD, 10 runs (229 atoms): 613 to 1,664 s each on 16 vCPUs (AMD EPYC, Intel Xeon).", "r²SCAN relaxation of the stack in our DFT code, 10 runs (229 atoms): 154 to 571 s each on 16 vCPUs (AMD EPYC, Intel Xeon)."]}